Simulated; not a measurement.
{"formula": "SnS2", "space_group": "R-3m", "property": "orbital make-up of the electronic states", "method": {"name": "r²SCAN+rVV10, with Löwdin's projections of the states", "program": "our DFT code", "known_error": "In our tests on 61 crystals, our DFT code and VASP agreed within 0.05 eV on a centre and 1 point on a share nine times in ten, but another choice of orbitals often changes a share by 10 to 60% of itself, and typically moves a centre by 0.1 eV, or by 0.3 for an early metal's d and 0.7 for a metal's p."}, "notes": ["Our DFT code projects the states on free atoms' orbitals, made orthogonal by Löwdin's method, and our own script averages over energy, so counts and shares are approximate.", "A shell's centre is the mean energy of the middle 80% of its filled states, over all its element's atoms, and its marks are the means around their 10% and 90% points. Its count includes its share of the bonds, so a formally empty shell has one too.", "Energies are from the valence-band top, and states are counted down to −17 eV. A shell may have gaps between its marks, so its centre is a mean and needn't be a level. Weight in a distant band can pull a mark far out, and the centre too.", "The shares of the highest filled and the lowest empty state are means over any states that are degenerate with them. Those within 0.3 eV can differ, since a flatter band nearby can outweigh that state.", "The rest of the states lies in shells that aren't named, such as most elements' outer s, or in no orbital, as between the atoms.", "These states are calculated without spin–orbit coupling, which would split Sn 5p.", "The remaining notes are on the crystal's structure and ground state.", "A crystal with this formula and space group has been made, but this one began from another, predicted structure, and needn't have the same arrangement of atoms.", "The gap in r²SCAN+rVV10 is typically 20 to 30% too narrow, by our tests."], "structure": {"cell": {"a": 3.661, "c": 18.062}, "sites": [["Sn", "3a", 0, 0, 0], ["S", "6c", 0, 0, 0.2524]], "relaxed_in": "r²SCAN+rVV10", "starting_structure": "a calculated one from the Open Quantum Materials Database"}, "values": {"filled_shells": {"Sn 5s": {"electrons_per_atom": 1.2, "centre_eV": -7.56, "lower_mark_eV": -13.5, "upper_mark_eV": -5.2}, "Sn 5p": {"electrons_per_atom": 2.0, "centre_eV": null, "lower_mark_eV": null, "upper_mark_eV": -1.8}, "S 3p": {"electrons_per_atom": 4.5, "centre_eV": -1.95, "lower_mark_eV": -5.2, "upper_mark_eV": -0.4}}, "shares_within_0.3_eV_of_the_valence_band_top_percent": {"S 3p": 97, "the rest": 2}, "shares_within_0.3_eV_of_the_conduction_band_bottom_percent": {"S 3p": 51, "Sn 5s": 39, "Sn 5p": 1, "the rest": 9}, "shares_of_the_highest_filled_state_percent": {"S 3p": 98, "the rest": 2}, "shares_of_the_lowest_empty_state_percent": {"S 3p": 51, "Sn 5s": 40, "the rest": 9}}, "ground_state": {"method": "r²SCAN+rVV10", "program": "our DFT code", "energy_above_hull_meV_per_atom": 0, "magnetic_order": "none"}, "notes_on_the_results": {"notes": ["Part of Sn 5p lies far down, among the s bands, which pull its lower mark down to −12.7 eV, and can pull its centre too, which comes out at −5.65 eV, so neither is given as a value."]}, "run_times": {"this_property": ["Our DFT code, r²SCAN+rVV10 single point with density of states (3 atoms, 8×8×8 k-mesh, 18×18×18 k-mesh for the density of states): 15 s on 4 vCPUs (AMD EPYC)."]}}